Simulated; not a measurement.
{"formula": "MoPt12Cu3", "space_group": "P4/mmm", "property": "plasma frequency and Fermi velocity", "method": {"name": "r²SCAN", "program": "The DFT code and BoltzTraP2 26.3.1", "known_error": "In our tests on 28 metals, its plasma frequencies missed the measured ones by 13% in the median and were mostly too high, most of all in the magnets Fe and FeSn, at 1.7 and 2.6 times the measured."}, "notes": ["BoltzTraP2 interpolated the bands from 1467 irreducible k-points. The sums over the Fermi surface are at 300 K, without spin–orbit coupling. The plasma frequency is Drude's, unscreened. All electrons are taken to have one mean free path λ, which isn't calculated. Correlations that make electrons heavier are left out.", "These are the figures of the magnetic order that is given, and can change much with that order."], "caution": "The crystal's structure or ground state is in some doubt; see the notes after the results.", "structure": {"cell": {"a": 3.892, "c": 15.441}, "sites": [["Mo", "1a", 0, 0, 0], ["Pt", "1c", 0.5, 0.5, 0], ["Pt", "1d", 0.5, 0.5, 0.5], ["Pt", "2h", 0.5, 0.5, 0.2517], ["Pt", "4i", 0, 0.5, 0.1256], ["Pt", "4i", 0, 0.5, 0.3759], ["Cu", "1b", 0, 0, 0.5], ["Cu", "2g", 0, 0, 0.2538]], "relaxed_in": "r²SCAN", "starting_structure": "a calculated one from the Alexandria database"}, "values": {"plasma_frequency_eV": 3.71, "rms_fermi_velocity_1e5_m_per_s": 3.03, "resistivity_times_mean_free_path_1e-16_ohm_m2": 11.8, "lowest_plasma_frequency_eV": 2.94, "highest_plasma_frequency_eV": 4.04, "resistivity_times_mean_free_path_along_best_axis_1e-16_ohm_m2": 9.86, "resistivity_times_mean_free_path_along_worst_axis_1e-16_ohm_m2": 19.6, "spin_polarisation_of_current_percent": 6}, "ground_state": {"method": "r²SCAN", "program": "dft", "energy_above_hull_meV_per_atom": 22, "magnetic_order": "ferromagnetic", "kind_of_order_is_decided_in_this_method": false}, "notes_on_the_results": {"notes": ["The plasma frequency is 4.04 eV in the ab plane and 2.94 along c, with a root mean square of 3.71.", "The resistivity times λ is 9.86 × 10⁻¹⁶ Ω m² in the ab plane and 19.6 along c, with a harmonic mean of 11.8.", "The mean plasma frequency is 2.70 eV for the majority spin and 2.54 eV for the minority spin, which add in squares. In these sums the two spins have 0.45 and 0.39 states per eV and atom, with root-mean-square velocities of 3.01 and 3.05 × 10⁵ m/s. With one relaxation time, the current's spin polarisation is 6%, in favour of the majority spin.", "The remaining notes are on the crystal's structure and ground state.", "The magnetic order is undecided, since the lowest states are too close to rank with confidence. DFT often gives a metal weak moments that the real one lacks, so this one's may not be real."]}, "run_times": {"this_property": ["r²SCAN single point with band energies, 18 runs (16 atoms, 1,152 k-points, spin-polarised): from 38 s (bands at 44 k-points) to 4.3 min (bands at 293 k-points) on 16 vCPUs, summing to 40 min.", "BoltzTraP2, band interpolation and Boltzmann transport, 5 runs (16 atoms): from 5 s (27 bands, 44 irreducible k-points) to 41 s (28 bands, 1,467 irreducible k-points) on 4 vCPUs (AMD EPYC), summing to 69 s.", "Together these used 11 vCPU-hours."]}}